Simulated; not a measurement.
{"formula": "ScZr2Co2", "space_group": "P4/mbm", "property": "magnetocrystalline anisotropy and orbital moments", "method": {"name": "r²SCAN with spin–orbit coupling, in the projected form, by second variation, summed by tetrahedra, without the spins' canting", "program": "dft", "known_error": "On 20 ferromagnetic metals in our tests, given their measured structures and orders, it had the measured easy direction for 16 and the anisotropy constant within a factor of two for 10, but another order can reverse its sign. r²SCAN has no unique form for spins that can tilt. On 60 random magnets with small cells, in the DFT code but with smearing, older PAW data and coarser k-meshes, the spin–orbit part in its multicollinear form, which we trust less, differed from the projected form's by a median of 21%, and had the other sign for 6."}, "notes": ["The anisotropy is for 0 K, and includes the dipolar energy. We haven't tested the orbital moments against measurements.", "The remaining notes are on the crystal's structure and ground state.", "r²SCAN puts the magnetic metals Cr, Fe and Co too low in energy beside many of their compounds, so one that has been made can seem unstable, most of all where that element is among its competing phases.", "r²SCAN can give a metal moments that are too large, or that the real one lacks, and can choose the wrong order."], "structure": {"cell": {"a": 7.36, "c": 3.277}, "sites": [["Sc", "2a", 0, 0, 0], ["Zr", "4h", 0.1617, 0.6617, 0.5], ["Co", "4g", 0.3687, 0.8687, 0]], "relaxed_in": "r²SCAN", "starting_structure": "a calculated one from the Alexandria database"}, "values": {"anisotropy_constant_MJ_per_m3": -0.34, "anisotropy_energy_meV_per_magnetic_atom": -0.095, "easy_plane_at_right_angles_to": "c", "direction_is_clear_of_the_k_point_error": true, "orbital_moments_μB": {"spins along c": {"Co": 0.054}, "spins along a": {"Co": 0.055}}}, "ground_state": {"method": "r²SCAN", "program": "dft", "energy_above_hull_meV_per_atom": 128, "magnetic_order": "antiferromagnetic"}, "notes_on_the_results": {"notes": ["In the calculated order, spins are parallel out to 3.28 Å, and opposed in all of the Co–Co pairs at 4.07 Å and in none at 4.27 Å. The real crystal's pattern can be another.", "Spin–orbit coupling is added to the collinear state by second variation. In r²SCAN the spin moments within atomic spheres are Co ±1.23 μB.", "The spins lie in the plane at right angles to c. Along c they cost 0.095 meV per magnetic atom more, so K = −0.343 MJ/m³, to within about 0.040 from the k-points and how they are summed.", "In meV per magnetic atom, the energy along a less that along c is made of −0.100 from spin–orbit coupling in second variation with smearing, +0.000 from removing the smearing and +0.005 from the dipolar fields between the atoms (without a sample's shape). Half the change in each element's spin–orbit energy is Sc +0.025, Zr −0.060, Co −0.062. That splits what two elements cause together equally between them, and would add up to the first part if second order were exact.", "Orbital moments are means over a site's atoms, projected on orthogonalised (Löwdin) atomic orbitals, in second variation, and positive where parallel to the atom's spin.", "The dipolar part is summed over the spin density of the run without spin–orbit coupling. It leaves out each atom's field on itself, taking an atom to be all the points that lie nearest to it.", "In its projected form, r²SCAN sees the spin density only along the direction that is being tested, so a tilt of the spins away from that direction has no exchange field. Symmetry lets the spins cant when they lie along some of these directions. The projected form leaves out the energy of that canting, which can exceed the whole anisotropy, and reverse its sign.", "The finest k-mesh has 2,200 points. The directions' energies are summed on it by tetrahedra, which have no smearing but converge more slowly with the k-mesh. The density, the spin and orbital moments and the elements' shares have a Gaussian smearing of 0.1 eV. The PAW data and the cutoff, of 561 eV, are the defaults of the DFT code."]}, "run_times": {"this_property": ["r²SCAN single point (10 atoms, 275 k-points, spin-polarised): 33 s on 4 vCPUs (Intel Xeon).", "NumPy and SciPy, dipolar sum over the spin density: 5 s on 4 vCPUs (Intel Xeon).", "r²SCAN single point with force-theorem magnetic anisotropy, continued from the converged state (10 atoms, 275 k-points, 2,200-point k-mesh for the non-self-consistent bands, spin-polarised): 5.8 min on 4 vCPUs (Intel Xeon).", "Together these used 26 vCPU-minutes."]}}